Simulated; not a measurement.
{"formula": "CuZn2GaSe4", "space_group": "I-42m", "property": "point defect", "of": {"defect": "N on Se's site"}, "method": {"name": "HSE06 supercell at one k-point, with the atoms held where r²SCAN left them after a search in PBEsol, and corrected for its size", "program": "VASP 6.6.1, with our DFT code for the band gap and the permittivities, and pydefect 0.10.1 for the correction", "known_error": "Only two deep acceptors' levels were checked, which were 0.06 and 0.13 eV deeper than measured."}, "notes": ["Charges from +1 to −1 were calculated, in a supercell of 48 atoms whose images lie 10.5 Å apart. There, at one mean-value k-point, away from Γ, VASP relaxed ten defect structures with PBEsol, and then, with r²SCAN, the best at each charge that the defect held. A relaxation stops, often at its first step in the second functional, once it is predicted to gain under 4 meV more in the first or 8 meV in the second, and that gain is counted. One that runs out of steps may have up to 50 meV left. The size correction (after Kumagai and Oba) uses a static permittivity of 10.3 to 10.5 by axis.", "Only the nearest neighbours are listed, so longer bonds may be left out.", "The remaining notes are on the crystal's structure and ground state.", "r²SCAN puts Cu's and Ag's filled d levels too high, so such a compound's gap is typically 0.6 to 1.1 eV too narrow, and can close."], "caution": "Some of these results are doubtful; see the notes after them.", "structure": {"cell": {"a": 5.641, "c": 11.197}, "sites": [["Cu", "2a", 0, 0, 0], ["Zn", "4d", 0, 0.5, 0.25], ["Ga", "2b", 0, 0, 0.5], ["Se", "8i", 0.2492, 0.2492, 0.1226]], "relaxed_in": "r²SCAN", "starting_structure": "a calculated one from the Materials Project"}, "values": {"host_band_gap_eV": 1.8, "stable_charges": [0, -1], "transition_levels": [{"charges": "0/-1", "above_valence_band_eV": null, "below_conduction_band_eV": null}]}, "ground_state": {"method": "r²SCAN", "program": "our DFT code", "energy_above_hull_meV_per_atom": 4, "magnetic_order": "none"}, "notes_on_the_results": {"notes": ["VASP then ran HSE06 on two of the defect's structures and on the perfect cell, with the atoms held. Those are the states that were stable in r²SCAN or might become so, and the hybrid hasn't tested any other charge. The valence-band top is the perfect cell's highest level, moved by r²SCAN's step from its k-point to the true top, and the gap of 1.8 eV is HSE06's by our DFT code.", "A carrier is widely spread in the hybrid. In so small a cell its exchange with itself and the size correction then make its level too deep, so that isn't settled. In our tests such acceptors came out 0.15 to 0.35 eV deeper than measured.", "As the Fermi level rises through the gap, the defect's charge goes from 0 to −1. (0/−1) isn't settled, and came out 0.15 eV above the valence-band top and 1.65 eV below the conduction-band bottom. No positive state was found to be stable in the gap.", "Counting from the valence-band top, the study from r²SCAN's energies, in the same gap, has (0/−1) shallow, about 0.06 eV from the valence-band top by a hydrogen-like model.", "At a charge of −1, it has 1 Ga at 1.92 Å, 2 Zn at 1.97 Å and 1 Cu at 1.98 Å, where Se had 1 Cu at 2.42 Å, 1 Ga at 2.43 Å and 2 Zn at 2.45 Å. At a charge of 0, with one unpaired electron, it has 1 Ga at 1.92 Å, 2 Zn at 1.97 Å and 1 Cu at 1.98 Å, where Se had 1 Cu at 2.42 Å, 1 Ga at 2.43 Å and 2 Zn at 2.45 Å.", "At a charge of 0 a carrier has a wide orbital, which in so small a cell gains up to 0.12 eV too much by exchange with itself, so it may be bound that much less."]}, "run_times": {"this_property": ["Our DFT code, r²SCAN single point (8 atoms, 75 k-points): 8 s on 4 vCPUs (Intel Xeon 6975P-C).", "Our DFT code, HSE06 single point (8 atoms, 75 k-points): 33 s on 16 vCPUs (AMD EPYC).", "Our DFT code, r²SCAN single point with band energies (8 atoms, 5×5×5 k-mesh, bands at 4 k-points): 11 s on 4 vCPUs (AMD EPYC).", "Our DFT code, r²SCAN DFPT Γ-point phonons, permittivity and Born charges with their ground state (8 atoms, 147 k-points, 8×8×8 k-mesh for the density and further k-points of its own for the field's response): 67 s on 16 vCPUs (AMD EPYC).", "pydefect, finite-size charge corrections, 10 runs: 2 s each on 4 vCPUs (AMD EPYC), summing to 20 s.", "Its runs, timed or not, include those on the perfect crystal, and the semilocal search for the defect's structures."]}}